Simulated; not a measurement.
{"formula": "VCo5", "space_group": "Cmmm", "property": "relaxed structure and formation energy", "method": {"name": "r²SCAN", "program": "dft", "known_error": "On magnetic metals in our tests, it missed measured formation enthalpies by 0.08 eV per atom and volumes by 2% on average. Its competing phases and elements may have used any of our builds. Put on one zero, their energies agreed within 0.13 meV per atom in nine of ten, but about one magnetic run in fifty ended in another state."}, "notes": ["A learned potential took the relaxation's first steps, and DFT finished it. No distortion of lower symmetry was looked for, except any that an order of spins or orbitals brings, so the crystal may be unstable against one.", "The hull is built from a list of measured and predicted phases of these elements, in the same method. Most of those were relaxed by a learned potential and then loosely by DFT, which in a few left the potential's cell as it was.", "In our tests the cohesive energies of 22 transition metals missed by 0.4 eV per atom on average, and a compound carries its elements' errors in proportion.", "The states at the Fermi level are averaged over about 0.1 eV.", "A label such as Co1 counts that element's sites, in the structure's order.", "The formation energy is relative to bcc V and ferromagnetic fcc Co (lower in r²SCAN than its usual form).", "Our list of phases has no other structure of this formula, so none was compared.", "r²SCAN puts the magnetic metals Cr, Fe and Co too low in energy beside many of their compounds, so one that has been made can seem unstable, most of all where that element is among its competing phases. In our tests, the formation energies of CoSb, Co₂P, Zr₂Co, HfCo₂, FeGe, FeSi and Cr₃Si lay about 0.1 to 0.2 eV per atom above measured ones, but those of Pt's alloys with Cr or Fe (CrPt₃, FePt, FePt₃ and Fe₃Pt) lay about as far below.", "r²SCAN can give a metal moments that are too large, or that the real one lacks, and can choose the wrong order."], "values": {"formation_energy_eV_per_atom": 0.003, "energy_above_hull_meV_per_atom": 55, "cohesive_energy_eV_per_atom": 4.71, "band_gap_eV": 0.0, "states_at_fermi_level_per_eV_per_atom": 0.76, "unenhanced_sommerfeld_coefficient_mJ_per_K2_per_mol_of_atoms": 1.79, "density_g_per_cm3": 8.66, "volume_Å3_per_atom": 11.04, "magnetic_order": "ferrimagnetic", "kind_of_order_is_decided_in_this_method": true, "net_moment_μB_per_formula_unit": 6.43, "dimensions_of_bonding": 3, "is_polar": false, "nearest_neighbours_Å": {"Co–Co": 2.46, "V–Co": 2.48}, "neighbours": {"V": "12 Co (4 at 2.48, 4 at 2.52 and 4 at 2.53 Å) [cuboctahedron]", "Co1": "4 V at 2.48 Å and 8 Co (4 at 2.52 and 4 at 2.53 Å) [cuboctahedron]", "Co2": "10 Co (8 at 2.48 and 2 at 2.52 Å) and 2 V at 2.52 Å [cuboctahedron]", "Co3": "10 Co (2 at 2.46, 6 at 2.48 and 2 at 2.53 Å) and 2 V at 2.53 Å [cuboctahedron]"}, "shortest_distances_of_other_pairs_Å": {"V–V": 3.51}, "lowest_mixture_of_other_formulas": [{"formula": "Co", "share_of_atoms": 0.667}, {"formula": "VCo", "space_group": "Pm-3m", "share_of_atoms": 0.333, "formation_energy_eV_per_atom": -0.155, "structure_is_from": "the Materials Project"}], "energy_above_that_mixture_meV_per_atom": 55}, "structure": {"cell": {"a": 3.508, "b": 10.745, "c": 3.515}, "sites": [["V", "2a", 0, 0, 0], ["Co", "2c", 0.5, 0, 0.5], ["Co", "4i", 0, 0.3319, 0], ["Co", "4j", 0, 0.1697, 0.5]], "relaxed_in": "r²SCAN", "before_relaxation": {"source": "a calculated one from the Alexandria database", "space_group": "Cmmm", "cell": {"a": 3.521, "b": 10.656, "c": 3.521}, "sites": [["V", "2a", 0, 0, 0], ["Co", "2c", 0.5, 0, 0.5], ["Co", "4i", 0, 0.3315, 0], ["Co", "4j", 0, 0.1697, 0.5]]}}, "run_times": {"relaxation_and_ground_state": ["The learned potential PET-OMat, first guess at the structure, which DFT may not use (6 atoms): 13 s on 4 vCPUs (AMD EPYC).", "r²SCAN single point, 2 runs (6 atoms, spin-polarised): 18 s (160 k-points) and 39 s (480 k-points, light settings) on 4 vCPUs (AMD EPYC).", "r²SCAN relaxation, 4 runs (spin-polarised): from 15 s (12 atoms, 288 k-points, 4 steps) to 25 s (12 atoms, 324 k-points, 9 steps) on 16 vCPUs (AMD EPYC), summing to 73 s.", "r²SCAN single point, 40 runs: from 9 s (6 atoms, 480 k-points, light settings) to 74 s (6 atoms, 480 k-points, spin-polarised, light settings) on 4 vCPUs (AMD EPYC), summing to 16 min.", "r²SCAN single point, 5 runs (12 atoms, spin-polarised): from 12 s (270 k-points, light settings) to 17 s (648 k-points) on 16 vCPUs (AMD EPYC), summing to 70 s.", "r²SCAN single point with band energies (6 atoms, 1,344 k-points, bands at 532 k-points, spin-polarised): 23 s on 16 vCPUs (AMD EPYC).", "Together these used 1.9 vCPU-hours."]}}